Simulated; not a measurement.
{"title": "H₂(g) + Br* → H* + HBr(g), at a surface Ge atom on Br-covered Ge(111)", "sort": "exchange with a surface group", "process": "epitaxy on Ge from the vapour, or its doping, pretreatment or contamination", "equation": "H₂(g) + Br* → H* + HBr(g)", "surface": "Br-covered Ge(111): unreconstructed. Each dangling bond bears Br. The site is a surface Ge atom. In the equation, * marks a group on the surface.", "molecules": ["hydrogen"], "series": [{"series": "exchange with a surface group, as the crystal changes (reaction: H₂(g) + Br* → H* + HBr(g); face: (111); cover of the other sites: Br)", "what_changes": "the crystal", "here": "Ge, at a surface Ge atom"}, {"series": "exchange with a surface group, as the face changes (reaction: H₂(g) + Br* → H* + HBr(g); crystal: Ge; cover of the other sites: Br; at a surface Ge atom)", "what_changes": "the face", "here": "(111)"}], "method": {"slab": "The slab has 8 atomic layers, and was built at the bulk's r²SCAN+rVV10 lattice constants. Its lowest two layers are held, as is the underside's ending of H. The top's reconstruction and cover were chosen, and weren't tested against others. For this record DFT relaxed all but the 27 held atoms of the slab's 90 (Ge₇₂H₉Br₉), in a periodic cell of 12.00 by 12.00 Å at 120° (1.25 nm²) that is 30 Å high.", "dft": "Plane-wave PAW DFT in our DFT code, with a cutoff of 510 eV (around which the plane waves fade out), a 2×2 mesh of k-points shifted from Γ by 0.5 and 0.5 of a step, Gaussian smearing of 0.02 eV and a dipole correction. Each gas is one molecule in a box, at the same cutoff. Structures were converged on r²SCAN+rVV10's own forces, to 0.03 eV/Å unless a doubt says otherwise, by our optimiser, in which a learned potential only chooses the next point. Each energy is then a single point with a search for lower electronic states, magnetic ones included. The values in HSE06-D3(BJ), rev-vdW-DF2 and RPBE are such single points on r²SCAN+rVV10's structures, and not those methods' own minima or saddles. RPBE has no dispersion term, so can put a state that dispersion binds, as it does a large adsorbed molecule, far too high.", "search": "Paths were searched with the potential PET-MAD (PET-MAD-S 1.6, learned from r²SCAN without spin), with D3(BJ) added. From 1 choice of reacting atoms it relaxed 97 poses with the bonds half made, tried to climb from 3 of them to saddles, and drove the bonds from 10 other starts, and found 13 paths, repeats included. One of the lowest paths was then tried in DFT. Each saddle has a negative curvature in DFT, and was followed down on both sides. A lower path, or another reaction altogether, may exist. Any barrier between the gas and the path's start wasn't searched for in DFT.", "clusters": "A value “on a cluster” is the slab's in HSE06-D3(BJ), plus the named method's less HSE06-D3(BJ)'s on H11BrGe4, which is cut from each structure around the reacting atoms, with H on its 9 cut bonds. A gas is its own cluster. Those runs are our DFT code's, all-electron and scalar-relativistic, with the functionals in x2c-TZVPPall with added diffuse functions, and with no counterpoise correction. CCSD(T) is on restricted Hartree–Fock orbitals, with a frozen core and frozen natural orbitals, in x2c-TZVPPall, and MP2 adds the step to x2c-QZVPPall with diffuse functions, without extrapolating. Whatever the cluster leaves out, such as most of a molecule's binding by dispersion, stays the hybrid's. As a test of the cut, the change from r²SCAN+rVV10 to HSE06-D3(BJ) in the barrier differs by 0.07 eV between cluster and slab, or 5% of that value.", "zero_point_terms": "They are harmonic, from the vibrations of 7 atoms at and around the reacting bonds, with all the others held. Each is for r²SCAN+rVV10's own states, and needn't suit a method whose value is between others.", "warnings": "The optimiser's points go through the program's interface for dynamics, which can warn of a trajectory's energy whenever the search jumps to an unrelated structure. A real change of electronic state at a given structure shows against its single point, and is then listed as a doubt."}, "known_errors": ["This sort of step hasn't been checked against measurements. Where 17 of our saddles' energies from the gas were set against experiments, mostly for small molecules on silicon and metals, r²SCAN+rVV10 was off by 0.38 eV on average (70% of their mean size), and too low in 16. On the same structures the error was 0.30 eV (55%) in rev-vdW-DF2, 0.28 eV (51%) in RPBE.", "In 94 random steps of this kind, a second search with two to four times the tries found a path more than 0.1 eV lower, or one with no barrier, in 6, where barriers averaged 1.0 eV. Six slower ones hadn't ended, and neither search can find a mechanism that wasn't among its routes.", "On our structures, mostly of non-metals, VASP's single points repeated 133 of r²SCAN+rVV10's barriers to 0.008 eV on average (1% of their mean size), and 159 reaction energies to 0.012 eV (1%). A finer k-mesh moved such values by under 0.01 eV on average (under 1%), and by 0.17 eV at most.", "Energies are electronic ones, extrapolated to no smearing, with no zero-point, thermal or entropy terms and no spin–orbit coupling. They hold for this slab and coverage, and the slab's size wasn't varied for this case."], "doubts": ["Some of these results are doubtful; see the notes after them."], "reacting_bonds": {"site_and_mechanism": "the two bonds swap partners", "bonds_to_form": ["H91–Ge5", "H92–Br89"], "bonds_to_break": ["H91–H92", "Ge5–Br89"]}, "outcome": "One saddle was found on the path. The path's largest rise is from the reactants apart to the saddle.", "values": [{"quantity": "barrier", "definition": "The energy of the saddle less that of the path's start. That minimum lies above the reactants apart, so the rise from the gas is larger.", "eV": {"r²SCAN+rVV10": 1.47, "CCSD(T) on a cluster": 1.85, "HSE06-D3(BJ)": 1.58, "rev-vdW-DF2": 1.36, "RPBE": 1.28, "ωB97M-V on a cluster": 1.81}, "agreement": "The slab's 3 methods with dispersion span 0.22 eV, or 15% of r²SCAN+rVV10's value.", "zero_point_term_to_add_eV": {"r²SCAN+rVV10": -0.08}}, {"quantity": "saddle's energy from the gas", "definition": "The energy of the saddle less that of the reactants apart. It's negative where the saddle lies below the gas's level.", "eV": {"r²SCAN+rVV10": 2.08, "CCSD(T) on a cluster": 2.42, "HSE06-D3(BJ)": 2.13, "rev-vdW-DF2": 2.0, "RPBE": 2.26, "ωB97M-V on a cluster": 2.36}, "agreement": "The slab's 3 methods with dispersion agree on the sign, and span 0.13 eV, or 6% of r²SCAN+rVV10's value. RPBE, without dispersion, has the same sign as r²SCAN+rVV10.", "zero_point_term_to_add_eV": {"r²SCAN+rVV10": 0.05}}, {"quantity": "reverse barrier", "definition": "The energy of the saddle less that of the path's end.", "eV": {"r²SCAN+rVV10": 1.63, "CCSD(T) on a cluster": 2.02, "HSE06-D3(BJ)": 1.7, "rev-vdW-DF2": 1.52, "RPBE": 1.91, "ωB97M-V on a cluster": 1.94}, "agreement": "The slab's 3 methods with dispersion span 0.18 eV, or 11% of r²SCAN+rVV10's value.", "zero_point_term_to_add_eV": {"r²SCAN+rVV10": -0.04}}, {"quantity": "largest rise", "definition": "Each method's own largest rise from one state to a later one, between the reactants and the products, among the states that it calculated. In r²SCAN+rVV10 it's from the reactants apart to the saddle.", "eV": {"r²SCAN+rVV10": 2.08, "CCSD(T) on a cluster": 2.42, "HSE06-D3(BJ)": 2.13, "rev-vdW-DF2": 2.0, "RPBE": 2.26, "ωB97M-V on a cluster": 2.36}, "agreement": "The slab's 3 methods with dispersion span 0.13 eV, or 6% of r²SCAN+rVV10's value.", "zero_point_term_to_add_eV": {"r²SCAN+rVV10": 0.05}}, {"quantity": "adsorption energy", "definition": "The energy of the path's start less that of the reactants apart. It's negative where the gas binds, before it reacts. Only places near the reacting sites were searched.", "eV": null}, {"quantity": "reaction energy", "definition": "The energy of the products apart less that of the reactants apart. It's negative where the step releases energy. The surface after was relaxed from this path's end, and may not be in its lowest form.", "eV": {"r²SCAN+rVV10": 0.69, "CCSD(T) on a cluster": 0.69, "HSE06-D3(BJ)": 0.72, "rev-vdW-DF2": 0.7, "RPBE": 0.29, "ωB97M-V on a cluster": 0.69}, "agreement": "The slab's 3 methods with dispersion agree on the sign, and span 0.03 eV, or 4% of r²SCAN+rVV10's value. RPBE, without dispersion, has the same sign as r²SCAN+rVV10.", "zero_point_term_to_add_eV": {"r²SCAN+rVV10": 0.06}}, {"quantity": "reaction energy before anything leaves", "definition": "The energy of the path's end less that of the reactants apart.", "eV": {"r²SCAN+rVV10": 0.46, "CCSD(T) on a cluster": 0.41, "HSE06-D3(BJ)": 0.43, "rev-vdW-DF2": 0.47, "RPBE": 0.36, "ωB97M-V on a cluster": 0.42}, "agreement": "The slab's 3 methods with dispersion agree on the sign, and span 0.04 eV, or 9% of r²SCAN+rVV10's value. RPBE, without dispersion, has the same sign as r²SCAN+rVV10.", "zero_point_term_to_add_eV": {"r²SCAN+rVV10": 0.09}}, {"quantity": "desorption energy of what leaves", "definition": "The energy of the products apart less that of the path's end. It includes the surface's relaxation afterwards, and no barrier to it was searched for.", "eV": {"r²SCAN+rVV10": 0.24, "CCSD(T) on a cluster": 0.28, "HSE06-D3(BJ)": 0.3, "rev-vdW-DF2": 0.23, "RPBE": -0.06, "ωB97M-V on a cluster": 0.27}, "agreement": "The slab's 3 methods with dispersion agree on the sign, and span 0.07 eV, or 29% of r²SCAN+rVV10's value. RPBE, without dispersion, has the opposite sign to r²SCAN+rVV10.", "zero_point_term_to_add_eV": {"r²SCAN+rVV10": -0.03}}], "rate_constants": {"about": "log₁₀ of rates in s⁻¹ over one saddle at one site, by harmonic transition-state theory. Each takes its method's energies, and r²SCAN+rVV10's quantum vibrations of the atoms that the zero-point terms cover, with those under 50 cm⁻¹ raised to that. The spread is that of the methods with dispersion. It isn't the whole error, since tunnelling, other paths, anharmonic motion and the other atoms' entropy are left out. None is given where a barrier is too low for the theory, or from a molecule that the method binds by under 3kT. They haven't been checked against measurements, and aren't rates of growth or etching.", "tables": [{"of": "From the gas over the saddle. It's for a free site and an ideal gas at 1 Torr, and holds while adsorbed molecules mostly desorb again. None is given where they would mostly fill the site.", "rates": [{"celsius": 300, "log10_per_second": {"r²SCAN+rVV10": -14.3, "CCSD(T) on a cluster": -17.3, "HSE06-D3(BJ)": -14.7, "rev-vdW-DF2": -13.5, "RPBE": -15.9, "ωB97M-V on a cluster": -16.7}, "spread_in_decades": 3.8}, {"celsius": 400, "log10_per_second": {"r²SCAN+rVV10": -11.6, "CCSD(T) on a cluster": -14.1, "HSE06-D3(BJ)": -11.9, "rev-vdW-DF2": -10.9, "RPBE": -12.9, "ωB97M-V on a cluster": -13.7}, "spread_in_decades": 3.2}, {"celsius": 500, "log10_per_second": {"r²SCAN+rVV10": -9.5, "CCSD(T) on a cluster": -11.8, "HSE06-D3(BJ)": -9.8, "rev-vdW-DF2": -9.0, "RPBE": -10.7, "ωB97M-V on a cluster": -11.4}, "spread_in_decades": 2.8}]}, {"of": "Backwards from the path's end over the saddle. The molecule can desorb instead, so this doesn't rank gases by how readily they react.", "rates": [{"celsius": 300, "log10_per_second": {"r²SCAN+rVV10": -1.9, "CCSD(T) on a cluster": -5.3, "HSE06-D3(BJ)": -2.5, "rev-vdW-DF2": -1.0, "RPBE": null, "ωB97M-V on a cluster": -4.7}, "spread_in_decades": 4.3}, {"celsius": 400, "log10_per_second": {"r²SCAN+rVV10": 0.2, "CCSD(T) on a cluster": -2.7, "HSE06-D3(BJ)": -0.4, "rev-vdW-DF2": 1.0, "RPBE": null, "ωB97M-V on a cluster": -2.2}, "spread_in_decades": 3.7}, {"celsius": 500, "log10_per_second": {"r²SCAN+rVV10": 1.7, "CCSD(T) on a cluster": -0.8, "HSE06-D3(BJ)": 1.2, "rev-vdW-DF2": null, "RPBE": null, "ωB97M-V on a cluster": -0.4}}]}]}, "states": {"about": "All of these are r²SCAN+rVV10's, unless a key names another method. An atom's number is its place in the cell, and a bonded neighbour is any atom within about 1.3 times the sum of the covalent radii, which at a saddle can be a mere contact. Energies count from the surface before the step, with any arriving gas far away. An imaginary wavenumber is from DFT's curvature along a direction that the optimiser's model gave, so its size is a lower limit. Stiff vibrations are the harmonic ones above 1300 cm⁻¹, of the atoms around the reacting bonds alone. Bader's charges are left out where their basins were doubtful, and on a slab with covalent bonds between like atoms, where their signs can mislead. Löwdin's are on another scale, and are too positive by the electrons that their orbitals miss, as their mean shows. A slab's gap and edges are those of the whole thin slab at its k-points, surface states and underside included, so they aren't the material's own. Those points omit Γ, so they can overstate even the slab's gap, and serve only to compare states. Where a molecule has no bound empty level, its LUMO is a state of its box. The dipole is the whole cell's, and is positive where its positive end is on top.", "in_order": [{"state": "the surface before the step", "is": "a minimum", "lengths_Å": {"Ge5–Br89": 2.31}, "bonded_neighbours_Å": {"Ge5": "Br89 2.31, Ge18 2.44, Ge14 2.44, Ge17 2.44", "Br89": "Ge5 2.31"}, "loewdin_charges_e": {"Ge5": 0.26, "Br89": -0.14, "mean of all atoms": 0.03}, "gap_eV": {"r²SCAN+rVV10": 1.13, "HSE06-D3(BJ)": 1.51}, "band_edges_from_the_vacuum_eV": {"r²SCAN+rVV10": {"highest_filled": -5.8, "lowest_empty": -4.67}, "HSE06-D3(BJ)": {"highest_filled": -6.02, "lowest_empty": -4.52}}, "dipole_e_Å": -0.88}, {"state": "the arriving gas", "is": "a molecule of H₂", "lengths_Å": {"H91–H92": 0.74}, "stiff_vibrations_per_cm": [4431], "bonded_neighbours_Å": {"H91": "H92 0.74", "H92": "H91 0.74"}, "loewdin_charges_e": {"H91": 0.04, "H92": 0.04, "mean of all atoms": 0.04}, "homo_lumo_gap_eV": {"r²SCAN+rVV10": 10.91, "HSE06-D3(BJ)": 11.48}}, {"state": "the path's start", "is": "a minimum", "energy_eV": 0.61, "lengths_Å": {"H91–Ge5": 2.57, "H92–Br89": 2.66, "H91–H92": 0.74, "Ge5–Br89": 2.32}, "stiff_vibrations_per_cm": [4312], "bonded_neighbours_Å": {"Ge5": "Br89 2.32, Ge18 2.42, Ge14 2.45, Ge17 2.46", "Br89": "Ge5 2.32", "H91": "H92 0.74", "H92": "H91 0.74"}, "loewdin_charges_e": {"Ge5": 0.26, "Br89": -0.15, "H91": -0.06, "H92": 0.1, "mean of all atoms": 0.03}, "gap_eV": {"r²SCAN+rVV10": 1.13, "HSE06-D3(BJ)": 1.5}, "dipole_e_Å": -0.87}, {"state": "the saddle", "is": "a saddle", "energy_eV": 2.08, "lengths_Å": {"H91–Ge5": 1.76, "H92–Br89": 1.74, "H91–H92": 0.95, "Ge5–Br89": 2.86}, "angles_deg": {"H92–H91–Ge5": 93, "Br89–Ge5–H91": 65, "H91–H92–Br89": 157, "Ge5–Br89–H92": 45}, "imaginary_wavenumber_per_cm": 923, "stiff_vibrations_per_cm": [1329, 1861], "bonded_neighbours_Å": {"Ge5": "H91 1.76, Ge14 2.43, Ge17 2.44, Ge18 2.49, Br89 2.86", "Br89": "H92 1.74, Ge5 2.86", "H91": "H92 0.95, Ge5 1.76", "H92": "H91 0.95, Br89 1.74"}, "loewdin_charges_e": {"Ge5": 0.3, "Br89": -0.28, "H91": -0.05, "H92": 0.18, "mean of all atoms": 0.03}, "gap_eV": {"r²SCAN+rVV10": 1.0, "HSE06-D3(BJ)": 1.38}, "dipole_e_Å": -0.96}, {"state": "the path's end", "is": "a minimum", "energy_eV": 0.46, "lengths_Å": {"H91–Ge5": 1.53, "H92–Br89": 1.43, "H91–H92": 2.64, "Ge5–Br89": 4.34}, "stiff_vibrations_per_cm": [2088, 2490], "bonded_neighbours_Å": {"Ge5": "H91 1.53, Ge18 2.43, Ge17 2.43, Ge14 2.43", "Br89": "H92 1.43", "H91": "Ge5 1.53", "H92": "Br89 1.43"}, "loewdin_charges_e": {"Ge5": 0.13, "Br89": -0.14, "H91": 0.02, "H92": 0.19, "mean of all atoms": 0.03}, "gap_eV": {"r²SCAN+rVV10": 1.17, "HSE06-D3(BJ)": 1.54}, "dipole_e_Å": -0.95}, {"state": "the surface after the step", "is": "a minimum", "lengths_Å": {"H91–Ge5": 1.53}, "stiff_vibrations_per_cm": [2104], "bonded_neighbours_Å": {"Ge5": "H91 1.53, Ge18 2.43, Ge14 2.43, Ge17 2.43", "H91": "Ge5 1.53"}, "loewdin_charges_e": {"Ge5": 0.13, "H91": 0.03, "mean of all atoms": 0.03}, "gap_eV": {"r²SCAN+rVV10": 1.17, "HSE06-D3(BJ)": 1.54}, "band_edges_from_the_vacuum_eV": {"r²SCAN+rVV10": {"highest_filled": -5.78, "lowest_empty": -4.61}, "HSE06-D3(BJ)": {"highest_filled": -6.0, "lowest_empty": -4.46}}, "dipole_e_Å": -0.85}, {"state": "the leaving gas", "is": "a molecule of HBr", "lengths_Å": {"H92–Br89": 1.42}, "stiff_vibrations_per_cm": [2636], "bonded_neighbours_Å": {"Br89": "H92 1.42", "H92": "Br89 1.42"}, "loewdin_charges_e": {"Br89": -0.14, "H92": 0.22, "mean of all atoms": 0.04}, "homo_lumo_gap_eV": {"r²SCAN+rVV10": 6.8, "HSE06-D3(BJ)": 7.32}}]}, "structures": {"about": "Positions in Å of the reacting groups and the atoms that hold them, with the vacuum along +z. The slab is periodic in its plane, so two bonded atoms may be printed a cell apart. The minima and saddles are r²SCAN+rVV10's.", "the path's start": "Ge5 2.06 5.79 18.12; Ge14 2.01 3.46 17.37; Ge17 0.01 6.92 17.37; Ge18 4.03 6.93 17.29; Br89 2.29 5.92 20.42; H91 0.00 4.60 19.08; H92 0.04 4.63 19.82", "the saddle": "Ge5 1.87 5.68 18.14; Ge14 2.01 3.41 17.28; Ge17 -0.03 6.95 17.28; Ge18 3.94 6.88 17.46; Br89 2.71 6.14 20.83; H91 0.78 5.07 19.39; H92 1.33 5.37 20.09", "the path's end": "Ge5 2.01 5.77 18.17; Ge14 2.00 3.49 17.33; Ge17 0.03 6.90 17.32; Ge18 3.98 6.90 17.31; Br89 2.20 5.22 22.47; H91 2.01 5.79 19.70; H92 2.75 4.18 21.67"}, "notes_on_the_results": {"doubts": ["The path's start lies 0.61 eV above the reactants apart. No path up to it was converged, so a higher saddle may lie there."]}, "run_times": ["relaxations with the learned potential PET-MAD and D3(BJ) (90 atoms): 14 s on 8 vCPUs (AMD EPYC).", "search for the step's paths with the learned potential PET-MAD and D3(BJ) (92 atoms): 554 s on 16 vCPUs (AMD EPYC).", "r²SCAN+rVV10 relaxation in our DFT code, with the learned potential PET-MAD choosing the steps, 3 runs (90 to 92 atoms): 143 to 350 s each on 16 vCPUs (Intel Xeon, Intel Xeon 6975P-C).", "r²SCAN+rVV10 single point in our DFT code, with a search for lower electronic states, 6 runs (90 to 92 atoms): 166 to 547 s each on 16 vCPUs (AMD EPYC, Intel Xeon, Intel Xeon 6975P-C).", "r²SCAN+rVV10 relaxation of a molecule in our DFT code, with the learned potential PET-MAD choosing the steps, 2 runs (2 atoms): 15 to 45 s each on 8 vCPUs (AMD EPYC, Intel Xeon).", "r²SCAN+rVV10 single point of a molecule in our DFT code, with a search for lower electronic states, 2 runs (2 atoms): 18 to 35 s each on 8 vCPUs (AMD EPYC, Intel Xeon).", "r²SCAN+rVV10 search for saddles and their ends in our DFT code, with the learned potential PET-MAD choosing the steps (92 atoms): 1,046 s on 16 vCPUs (AMD EPYC).", "rev-vdW-DF2 single point of a molecule in our DFT code, with a search for lower electronic states, 2 runs (2 atoms): 9 to 10 s each on 8 vCPUs (AMD EPYC).", "RPBE single point of a molecule in our DFT code, with a search for lower electronic states, 2 runs (2 atoms): 5 to 6 s each on 8 vCPUs (AMD EPYC).", "HSE06-D3(BJ) single point of a molecule in our DFT code, with a search for lower electronic states, 2 runs (2 atoms): 9 to 24 s each on 8 vCPUs (AMD EPYC, Intel Xeon).", "rev-vdW-DF2 single point in our DFT code, with a search for lower electronic states (90 atoms): 177 s on 16 vCPUs (Intel Xeon).", "RPBE single point in our DFT code, with a search for lower electronic states (90 atoms): 251 s on 16 vCPUs (Intel Xeon 6975P-C).", "HSE06-D3(BJ) single point in our DFT code, with a search for lower electronic states (90 atoms): 1,565 s on 16 vCPUs (Intel Xeon).", "rev-vdW-DF2 single points on 4 structures in our DFT code, with a search for lower electronic states (92 atoms): 644 s on 16 vCPUs (AMD EPYC).", "RPBE single points on 4 structures in our DFT code, with a search for lower electronic states (92 atoms): 669 s on 16 vCPUs (AMD EPYC).", "HSE06-D3(BJ) single points on 4 structures in our DFT code, with a search for lower electronic states (92 atoms): 3,466 s on 16 vCPUs (AMD EPYC).", "r²SCAN+rVV10 force constants by finite differences in our DFT code, 5 runs (90 to 92 atoms): 649 to 2,100 s each on 16 vCPUs (AMD EPYC, Intel Xeon).", "r²SCAN+rVV10 force constants by finite differences in our DFT code, 2 runs (2 atoms): 20 to 22 s each on 8 vCPUs (AMD EPYC).", "single points of a molecule or a capped cluster in HSE06-D3(BJ), ωB97M-V, r²SCAN+rVV10, in a triple-zeta basis, in our DFT code, 7 runs (2 to 16 atoms): 5 to 50 s each on 8 vCPUs (AMD EPYC, Intel Xeon).", "CCSD(T) of a molecule or a capped cluster in a triple-zeta basis, with MP2 in a quadruple-zeta one, in our DFT code, 5 runs (14 to 16 atoms): 66 to 95 s each on 16 vCPUs (AMD EPYC, AMD EPYC 9755, Intel Xeon).", "CCSD(T) of a molecule or a capped cluster in a triple-zeta basis, with MP2 in a quadruple-zeta one, in our DFT code, 2 runs (2 atoms): 5 to 10 s each on 8 vCPUs (AMD EPYC, Intel Xeon)."]}